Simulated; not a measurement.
{"formula": "Ca5AuZn4", "space_group": "P4/mmm", "property": "orbital make-up of the electronic states", "method": {"name": "r²SCAN, with Löwdin's projections of the states", "program": "our DFT code", "known_error": "In our tests on 61 crystals, our DFT code and VASP agreed within 0.05 eV on a centre and 1 point on a share nine times in ten, but another choice of orbitals often changes a share by 10 to 60% of itself, and typically moves a centre by 0.1 eV, or by 0.3 for an early metal's d and 0.7 for a metal's p."}, "notes": ["Our DFT code projects the states on free atoms' orbitals, made orthogonal by Löwdin's method, and our own script averages over energy, so counts and shares are approximate.", "A shell's centre is the mean energy of the middle 80% of its filled states, over all its element's atoms, and its marks are the means around their 10% and 90% points. Its count includes its share of the bonds, so a formally empty shell has one too.", "In our tests against measurement (in arXiv:1505.05245 and arXiv:2007.11150), r²SCAN put the d states of Zn and Cd 1.6 to 3.2 eV too high.", "Energies are from the Fermi level, and states are counted down to −12 eV, or −17 for Zn 3d. A shell may have gaps between its marks, so its centre is a mean and needn't be a level. Weight in a distant band can pull a mark far out, and the centre too.", "Densities of states are of both spins, and are converged to about 5%, except beside narrow peaks and in dips. Those at the Fermi level are averaged over about 0.1 eV, so beside a steep edge they take in its tail.", "The empty d shell of Ca is projected on for the shares, and not for the counts.", "The d shell of Ca is wide enough to take in part of the neighbours' states, so its weight at the Fermi level can be too high.", "These states are calculated without spin–orbit coupling, which would split Au 5d."], "caution": "Some of these results are doubtful; see the notes after them.", "structure": {"cell": {"a": 3.646, "c": 18.203}, "sites": [["Ca", "1a", 0, 0, 0], ["Ca", "2g", 0, 0, 0.2008], ["Ca", "2g", 0, 0, 0.4029], ["Au", "1d", 0.5, 0.5, 0.5], ["Zn", "2h", 0.5, 0.5, 0.1007], ["Zn", "2h", 0.5, 0.5, 0.2996]], "relaxed_in": "r²SCAN", "starting_structure": "a calculated one from the Alexandria database"}, "values": {"filled_shells": {"Au 5d": {"electrons_per_atom": 9.9, "centre_eV": -4.71, "lower_mark_eV": -5.1, "upper_mark_eV": -4.1}, "Zn 3d": {"electrons_per_atom": 10.0, "centre_eV": -7.16, "lower_mark_eV": -7.2, "upper_mark_eV": -7.1}}, "states_at_the_fermi_level_per_eV_per_atom": 0.63, "mean_states_per_eV_per_atom_in_ranges_from_the_fermi_level": {"−1.5 to 0 eV": 0.52, "−0.3 to 0 eV": 0.67, "0 to 0.3 eV": 0.59, "0 to 1.5 eV": 0.5}, "shares_at_the_fermi_level_percent": {"Ca 3d": 50, "Au 5d": 1, "the rest": 49}, "states_at_the_fermi_level_per_eV_per_atom_of_its_element": {"Ca 3d": 0.63, "Au 5d": 0.044, "Zn 3d": 0.005}}, "ground_state": {"method": "r²SCAN", "program": "our DFT code", "energy_above_hull_meV_per_atom": 50, "magnetic_order": "none"}, "notes_on_the_results": {"notes": ["Within 1.5 eV of the Fermi level the density of states, per eV and atom and averaged over about 0.1 eV, is highest (0.84) at −0.35 eV. Within 1.5 eV of the Fermi level it is lowest (0.22) at the lower end of that range.", "The rest of the states lies in shells that aren't named, such as most elements' outer s, or in no orbital, as between the atoms. At the Fermi level it is so large that the named shells are a poor description. Most metals' empty p shells aren't projected on, so their neighbours' counts and shares take in part of that weight."]}, "run_times": {"this_property": ["Our DFT code, r²SCAN single point with density of states, 2 runs (10 atoms, 300 k-points, 1,296-point k-mesh for the density of states): 20 to 21 s each on 16 vCPUs (AMD EPYC).", "Of these, the runs added for the analysis of the shells (methods run: r²SCAN) used 5.3 vCPU-minutes.", "Of these, the runs added for the analysis of the Fermi level (methods run: r²SCAN) used 5.6 vCPU-minutes.", "A calculation may also rest on runs that weren't added for it."]}}